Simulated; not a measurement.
{"formula": "SrThBr6", "space_group": "C2/m", "property": "band gap", "method": {"name": "HSE06, without phonons or spin–orbit coupling, but for the values that name the coupling", "program": "dft"}, "notes": ["HSE06's band edges were sought on its k-mesh, at points where the ground state's bands lie at or near their edges, and where its own levels pointed to a narrower gap. So a place that symmetry doesn't fix is usually taken from those bands, and is only rough.", "The change that spin–orbit coupling makes to the gap is from HSE06 made self-consistent with it.", "Coordinates of k are in the reciprocal axes of the conventional cell."], "values": {"band_gap_eV": 5.0, "gap_type": "indirect", "valence_top_at": "zone-boundary point k = (0, 0, 0.5)", "conduction_bottom_at": "zone-boundary point k = (0, 1, 0)", "least_direct_gap_eV": 5.13, "least_direct_gap_at": "near k = (0.33, 1, −0.33)", "band_gap_with_spin_orbit_eV": 4.94, "least_direct_gap_with_spin_orbit_eV": 5.07}, "structure": {"cell": {"a": 7.339, "b": 11.673, "c": 7.272, "beta": 106.02}, "sites": [["Sr", "2a", 0, 0, 0], ["Th", "2d", 0, 0.5, 0.5], ["Br", "4i", 0.2409, 0, 0.7238], ["Br", "8j", 0.2243, 0.3319, 0.7454]], "relaxed_in": "r²SCAN+rVV10", "starting_structure": "a calculated one from the Alexandria database"}, "ground_state": {"method": "r²SCAN+rVV10", "program": "dft", "energy_above_hull_meV_per_atom": 69, "band_gap_eV": 4.3, "band_gap_with_spin_orbit_eV": 4.17, "magnetic_order": "none"}, "notes_on_the_results": {"notes": ["The remaining notes are on the crystal's structure and ground state.", "Another structure of this formula, one from the Materials Project in space group Pmma, lies 36 meV per atom below the crystal."], "on_the_method": {"known_error": "In our tests on ten ionic halides to which it gave 4 to 6 eV, HSE06 was 1.1 to 2.6 eV narrower than the measured band gap."}}, "run_times": {"this_property": ["HSE06 single point with band energies, 2 runs (8 atoms): 9 s (3×3×3 k-mesh, bands at 10 k-points) and 10 s (18 k-points, bands at 3 k-points) on 16 vCPUs (Intel Xeon).", "HSE06+SOC single point with band energies (8 atoms, 18 k-points, bands at 3 k-points): 42 s on 16 vCPUs (Intel Xeon).", "Together these used 16 vCPU-minutes."]}}